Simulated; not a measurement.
{"formula": "Ba4Ir3O10", "space_group": "Cmce", "property": "dielectric response", "method": {"name": "PBEsol+U (U = 2.5 eV on Ir) perturbation theory, at 0 K", "program": "dft", "known_error": "In our tests of PBEsol on magnetic insulators, nearly all with a U, the electronic permittivity was typically 17% above the measured one (17 crystals, whose mean errors ran from 5 to 40%), and the static one typically 15% off, mostly too high, and at worst by about 43% (19, many measured at room temperature), but no tested crystal had a moment on a 4d or 5d metal."}, "notes": ["HSE06, or a U, can also open a gap in a crystal that is really a metal, and an insulator's response then doesn't apply to it.", "The remaining notes are on the crystal's structure and ground state.", "Without a U, r²SCAN can turn an insulating oxide or halide with moments into a metal.", "r²SCAN can give a metal moments that are too large, or that the real one lacks, and can choose the wrong order."], "caution": "The crystal's structure or ground state is in some doubt; see the notes after the results.", "structure": {"cell": {"a": 5.775, "b": 13.263, "c": 13.262}, "sites": [["Ba", "8f", 0, 0.0393, 0.3606], ["Ba", "8f", 0, 0.2425, 0.1196], ["Ir", "4a", 0, 0, 0], ["Ir", "8f", 0, 0.121, 0.8514], ["O", "8e", 0.25, 0.3925, 0.25], ["O", "8f", 0, 0.0392, 0.1484], ["O", "8f", 0, 0.2309, 0.3391], ["O", "16g", 0.2292, 0.1125, 0.9671]], "relaxed_in": "r²SCAN", "starting_structure": "a measured one from the Crystallography Open Database"}, "values": {"static_permittivity": null, "electronic_permittivity": null, "ionic_permittivity": null, "refractive_index": null, "principal_refractive_indices": null, "birefringence": null, "reflectance_below_the_gap": null, "electronic_polarisability_Å3_per_formula_unit": null, "static_permittivity_tensor": null, "electronic_permittivity_tensor": null, "born_charges_e": null, "infrared_active_frequencies_cm-1": null, "permittivity_that_each_adds": null, "other_optical_frequencies_cm-1": null, "highest_polar_longitudinal_frequency_cm-1": null}, "ground_state": {"method": "r²SCAN", "program": "dft", "energy_above_hull_meV_per_atom": 0, "magnetic_order": "ferromagnetic", "kind_of_order_is_decided_in_this_method": false}, "notes_on_the_results": {"notes": ["No permittivity is given. Perturbation theory here doesn't take r²SCAN with spin, so the crystal was relaxed again in PBEsol+U, with a U of 2.5 eV on Ir. These results are for that crystal, and the structure that is given is the one from which it began. The new cell is 2.4% smaller, and its gap on the k-mesh is 0.06 eV. In PBEsol+U the crystal has no gap, so it screens a steady field completely.", "The crystal has no gap in r²SCAN, and a separate run found one of 0.74 eV in HSE06. That gap is from a start with the d or f orbitals filled another way, which ends 2 meV per atom below the usual start, with no atom moved. In our tests on eight semiconductors of Ru or Ir, HSE06's gaps were 0.3 eV wider than measured on average, and r²SCAN's were the nearer in six. That gap is without spin–orbit coupling, which could narrow or close it. A run from such a start needn't keep the magnetic order.", "The remaining notes are on the crystal's structure and ground state.", "The magnetic order is undecided, since the lowest states are too close to rank with confidence.", "Spin–orbit coupling takes the ground state's largest spin moment from 0.21 to 0.11 μB."]}, "run_times": {"this_property": ["PBEsol+U single point, 6 runs (34 atoms, 16 k-points, spin-polarised): 37 s to 1.7 min each on 4 vCPUs, summing to 5.8 min.", "PBEsol+U single point, 3 runs (34 atoms, spin-polarised): from 29 s (80 k-points) to 51 s (180 k-points) on 16 vCPUs (AMD EPYC), summing to 1.9 min.", "PBEsol+U search for the lowest filling of the orbitals (34 atoms, 12 k-points, spin-polarised, light settings): 4.3 min on 4 vCPUs (Intel Xeon).", "PBEsol+U relaxation (34 atoms, 48 k-points, spin-polarised, 8 steps): 2.1 min on 16 vCPUs (AMD EPYC).", "PBEsol+U single point with band energies, 4 runs (34 atoms, 180 k-points, spin-polarised): from 51 s (bands at 20 k-points) to 2.1 min (bands at 101 k-points) on 16 vCPUs (AMD EPYC), summing to 4.9 min.", "Together these used 3.1 vCPU-hours."]}}